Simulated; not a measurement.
{"formula": "MgHg2Te3", "space_group": "Cc", "property": "spin–orbit splittings at the band edges", "method": {"name": "r²SCAN with spin–orbit coupling", "program": "dft", "known_error": "In our tests on 11 semiconductors with no atom heavier than tellurium, r²SCAN's split-off energies were typically 5% under the measured ones (in Carrier and Wei, arXiv:cond-mat/0403409), while its gaps are usually too narrow, and its spin splittings have had only one test against measurement (Sakano et al., arXiv:1205.3005)."}, "notes": ["The bands, and so the gap, were made self-consistent with spin–orbit coupling, with no atom moved.", "Coordinates of k are in the reciprocal axes of the conventional cell.", "The remaining notes are on the crystal's structure and ground state.", "The ground state's two gaps alone don't show whether spin–orbit coupling has inverted the bands.", "Without spin–orbit coupling, a narrow gap in r²SCAN+rVV10 of a compound of Sb, Te, Hg or Tl can be too wide as well as too narrow.", "With spin–orbit coupling a gap in r²SCAN+rVV10 is usually too narrow, unless the bands are inverted, so it needn't be nearer the real one than the gap without."], "caution": "Some of these results are doubtful; see the notes after them.", "structure": {"cell": {"a": 7.952, "b": 13.764, "c": 7.976, "beta": 109.63}, "sites": [["Mg", "4a", 0, 0.0832, 0], ["Hg", "4a", 0.0017, 0.4171, 1.0021], ["Hg", "4a", 0.0029, 0.2491, 0.504], ["Te", "4a", 0.3723, 0.0841, 0.1258], ["Te", "4a", 0.3799, 0.252, 0.6274], ["Te", "4a", 0.3798, 0.4196, 0.1303]], "relaxed_in": "r²SCAN+rVV10", "starting_structure": "a calculated one from the Open Quantum Materials Database"}, "values": {"r²SCAN_gap_without_the_coupling_eV": 0.7, "r²SCAN_gap_with_the_coupling_eV": 0.46, "valence_top_at": "near k = (0, 0.02, 0)", "conduction_bottom_at": "Γ", "valence_spin_splitting_meV": 3, "valence_spin_splitting_coefficient_α_eV_Å": 0.32, "conduction_spin_splitting_meV": 0, "conduction_spin_splitting_coefficient_α_eV_Å": 0.22}, "ground_state": {"method": "r²SCAN+rVV10", "program": "dft", "energy_above_hull_meV_per_atom": 13, "magnetic_order": "none"}, "notes_on_the_results": {"notes": ["In so narrow a gap the coupling may have inverted the bands, which this calculation doesn't check.", "Without the coupling, the valence edge at Γ has three levels within 17 meV. With it, the second pair of levels there lies 9.9 meV lower than the first, and the third 762 meV lower. The closest fit to one threefold level has a split-off energy of 757 meV. That doesn't count as a value, since without the coupling another level lies 740 meV lower, and the coupling here may be strong enough to mingle the two.", "Without the coupling, the conduction edge isn't a threefold level that lies clear of the other bands, so it gets no split-off energy.", "Spins at the valence edge: the band's two branches lie 2.8 meV apart. The edge lies 0.009 Å⁻¹ from Γ, where time reversal makes them meet, and 1.0 meV higher than the band there. Near Γ they part by 2αk, with a linear coefficient α of 0.32 eV Å along [3 0 −1], 0.16 along [0 1 0], and next to nothing at right angles to both. The edge's offset is partly in a direction with less splitting, and parts the levels only as 0.005 Å⁻¹ would at the largest α. The spins keep mostly to one axis, along [0 1 0]. Their component along it makes up 98% of their squared length, with each direction of k weighted by its splitting squared. But the spin–orbit field that splits the branches keeps less to one axis than the spins do, since they follow it more fully along some axes than along others. The field's share, which is the largest α² over the sum of α² along α's three principal axes, is 79%, and counts as the overall share. Rashba's pattern makes up 61% of the spins' squared length, with the same weights.", "Spins at the conduction edge: the band's two branches lie within 1 meV of each other. Near Γ they part by 2αk, with a linear coefficient α of 0.22 eV Å roughly along [1 0 0], 0.06 along [0 1 0], and next to nothing at right angles to both. The spins keep mostly to one axis, along [0 1 0]. Their component along it makes up 93% of their squared length, with each direction of k weighted by its splitting squared. Rashba's pattern makes up 41% of the spins' squared length, with the same weights."]}, "run_times": {"this_property": ["r²SCAN single point, 2 runs (12 atoms): 11 s (3×3×3 k-mesh) and 1.9 min (96 k-points) on 4 vCPUs (AMD EPYC).", "r²SCAN single point with band energies, 2 runs (12 atoms, 63 k-points): 37 s (bands at 5 k-points) and 87 s (bands at 84 k-points) on 4 vCPUs (Intel Xeon 6975P-C).", "r²SCAN+SOC single point with band energies (12 atoms, 32 k-points, with a search for the band edges over many further k-points): 1.7 min on 16 vCPUs (AMD EPYC).", "Together these used 44 vCPU-minutes."]}}